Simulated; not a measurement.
{"formula": "La2MgGeO6", "space_group": "R-3", "property": "Seebeck coefficient against doping and temperature", "of": {"carriers": "holes"}, "method": {"name": "Boltzmann equation at a constant relaxation time, on HSE06's bands with spin–orbit coupling, as our own script fitted them to its levels and r²SCAN's", "program": "The DFT code and BoltzTraP2 26.3.1"}, "notes": ["BoltzTraP2 interpolated the bands from 438 k-points that symmetry leaves distinct, and misses further points near the edges by about 2 meV.", "Each mass is that of one parabolic band with as many holes and the same conductivity or Seebeck coefficient.", "The values without an axis are for grains of all orientations side by side.", "While one sign of carrier conducts, the coefficient depends on how the relaxation time changes with energy, and not on its length. The second set of values has scattering in proportion to the density of states, which in doped crystals missed measurements by more, nearly always falling short, and sometimes had the wrong sign.", "Doping only moves the Fermi level in the static crystal's bands, which is crude at 10²¹ per cm³. Phonon drag and polarons are left out, and whether the crystal can be so doped or so heated isn't calculated.", "The remaining notes are on the crystal's structure and ground state.", "The gap in r²SCAN is typically 20 to 30% too narrow, by our tests."], "caution": "Some of these results are doubtful; see the notes after them.", "structure": {"cell": {"a": 5.521, "c": 13.334}, "sites": [["La", "6c", 0, 0, 0.2506], ["Mg", "3a", 0, 0, 0], ["Ge", "3b", 0, 0, 0.5], ["O", "18f", 0.0148, 0.4494, 0.2477]], "relaxed_in": "r²SCAN", "starting_structure": "a measured one from the Crystallography Open Database"}, "values": {"net_doping_per_cm3": [1e+18, 1e+19, 1e+20, 1e+21], "seebeck_coefficient_microvolt_per_K": {"300 K": [773, 575, 377, 184], "600 K": [829, 631, 432, 234], "900 K": [859, 661, 463, 264]}, "seebeck_coefficient_with_scattering_by_density_of_states_microvolt_per_K": {"300 K": [729, 531, 335, 152], "600 K": [808, 610, 412, 217], "900 K": [847, 648, 450, 253]}, "seebeck_coefficient_by_axis_microvolt_per_K": {"a": {"300 K": [771, 573, 375, 183], "600 K": [831, 633, 435, 236], "900 K": [862, 664, 465, 266]}, "c": {"300 K": [776, 578, 380, 186], "600 K": [827, 629, 430, 231], "900 K": [857, 659, 460, 261]}}, "conductivity_over_relaxation_time_1e18_per_ohm_m_s": {"300 K": [0.016, 0.16, 1.5, 15], "600 K": [0.013, 0.13, 1.3, 12], "900 K": [0.011, 0.11, 1.1, 10]}, "conductivity_over_relaxation_time_by_axis_1e18_per_ohm_m_s": {"a": {"300 K": [0.012, 0.12, 1.2, 11], "600 K": [0.0096, 0.096, 0.96, 9.3], "900 K": [0.0081, 0.081, 0.81, 7.8]}, "c": {"300 K": [0.023, 0.23, 2.3, 23], "600 K": [0.019, 0.19, 1.9, 18], "900 K": [0.016, 0.16, 1.6, 15]}}, "fermi_level_below_the_valence_band_top_eV": {"300 K": [-0.17, -0.11, -0.05, 0.02], "600 K": [-0.39, -0.28, -0.16, -0.03], "900 K": [-0.63, -0.46, -0.28, -0.09]}, "conductivity_mass_in_electron_masses": {"300 K": [1.8, 1.8, 1.8, 1.9], "600 K": [2.2, 2.2, 2.2, 2.3], "900 K": [2.7, 2.7, 2.7, 2.8]}, "seebeck_mass_in_electron_masses": {"300 K": [8.7, 8.7, 8.7, 8.4], "600 K": [6.7, 6.7, 6.7, 6.4], "900 K": [5.7, 5.7, 5.7, 5.5]}, "highest_power_factor_over_relaxation_time_1e10_W_per_m_K2_s": {"300 K": 51, "600 K": 67, "900 K": 71}, "doping_at_that_power_factor_per_cm3": {"300 K": 1e+21, "600 K": 1e+21, "900 K": 1e+21}, "seebeck_coefficient_at_that_power_factor_microvolt_per_K": {"300 K": 184, "600 K": 234, "900 K": 264}, "gap_of_these_bands_eV": 5.99}, "ground_state": {"method": "r²SCAN", "program": "dft", "energy_above_hull_meV_per_atom": 0, "magnetic_order": "none"}, "notes_on_the_results": {"notes": ["The bands are r²SCAN's, corrected by a fit to HSE06's own levels at 59 k-points. Near the edges the fit misses a point that is left out of it by about 14 meV, on average.", "The bands have a gap of 5.99 eV, against a gap of 4.87 eV in r²SCAN with spin–orbit coupling. HSE06 places f bands only roughly, so these results would be unreliable if the narrow f bands of La lay near a band edge, which this calculation doesn't tell.", "Within 0.3 eV of their top, the valence bands have maxima at the zone-boundary point k = (0.5, 0, 0.5) (3 valleys), at the zone-boundary point k = (0, 0.5, 1) (3 valleys, 0.01 eV lower), at a point near k = (0.29, 0.08, 0.24) (6 valleys, 0.21 eV lower) and at Γ (one valley, 0.23 eV lower). Here k is in the reciprocal axes of the conventional cell. Near the conduction band's bottom the fit misses one of HSE06's own levels by 35 meV. Valleys with a barrier of under 15 meV between them count as one.", "The highest power factor is sought among the dopings of 10¹⁷ to 10²¹ per cm³ that give the coefficient the carriers' own sign, and leave the Fermi level within 0.5 eV of the gap. At 300, 600 and 900 K it is still rising at one of those limits.", "The remaining notes are on the crystal's structure and ground state.", "The crystal's relaxation began in space group R3 with 10 atoms in the primitive cell, and ended within 0.03 Å of the higher symmetry of space group R-3."], "on_the_method": {"known_error": "In our only tests with gaps over 1 eV in r²SCAN, on three oxides and TiCoSb, whose gaps reach 2.2 eV, it fell short of all 14 measured coefficients, typically by a third."}}, "run_times": {"this_property": ["r²SCAN+SOC single point with band energies, 8 runs (10 atoms, 80 k-points): from 8 s (bands at 10 k-points) to 25 s (bands at 102 k-points) on 16 vCPUs (AMD EPYC), summing to 2.4 min.", "Gaussian-process model of a hybrid's correction to the bands, 4 runs: 2 to 4 s each on 4 vCPUs, summing to 11 s.", "HSE06+SOC single point with band energies, 3 runs (10 atoms, 50 k-points, light settings): from 1.7 min (bands at 15 k-points) to 1.9 min (bands at 19 k-points) on 16 vCPUs (AMD EPYC), summing to 5.2 min.", "BoltzTraP2, band interpolation and Boltzmann transport (10 atoms, 13 bands, 438 irreducible k-points): 11 s on 4 vCPUs (Intel Xeon).", "BoltzTraP2, band interpolation and search for valleys (10 atoms, 13 bands, 438 irreducible k-points): 4 s on 4 vCPUs (Intel Xeon).", "Together these used 2.1 vCPU-hours."]}}